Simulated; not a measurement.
{"formula": "TlHg2PuBr8", "space_group": "P-1", "property": "refractive index and optical absorption", "method": {"name": "r²SCAN+rVV10 by independent particles, moved to HSE06's gap, without excitons, local fields, phonons or spin–orbit coupling", "program": "dft", "known_error": "We have no test on magnets, and in our tests on 54 other crystals with direct gaps over 1.2 eV, it missed the refractive index measured below the gap by 3% on average."}, "notes": ["Spin–orbit coupling, which is left out, splits a partly filled f shell, and may change the gap and this spectrum markedly.", "The onsets share the error of HSE06's gap. We have no test on such magnets, and in our tests on four magnetic dioxides of actinides HSE06 missed the measured gap by 0.3 eV on average.", "Coordinates of k are in the reciprocal axes of the conventional cell.", "The remaining notes are on the crystal's structure and ground state.", "A partly filled 5f shell has several states in r²SCAN, and a calculation can end in one that is up to 0.1 eV per atom above the lowest, with another gap and another ranking of the magnetic orders.", "r²SCAN puts the filled 5f levels of plutonium too high and the empty ones too low, so the real gap may be much wider than r²SCAN's, as it was by 1.5 to 2 eV in our tests of three dioxides.", "The ground state's two gaps alone don't show whether spin–orbit coupling has inverted the bands.", "With spin–orbit coupling a gap in r²SCAN+rVV10 is usually too narrow, unless the bands are inverted, so it needn't be nearer the real one than the gap without.", "r²SCAN+rVV10 can choose the wrong magnetic order, or give one to a crystal that really has none."], "caution": "Some of these results are doubtful; see the notes after them.", "values": {"refractive_index_at_long_wavelengths": 1.95, "electronic_permittivity": 3.81, "refractive_index_at_589_nm": 2.01, "refractive_index_at_589_nm_by_polarisation": {"at 21° from b": 1.91, "nearly perpendicular to the bc plane": 1.98, "at 6° from c": 2.12}, "birefringence_at_long_wavelengths": 0.189, "birefringence_at_589_nm": 0.207, "abbe_number": null, "onset_of_direct_absorption_at_1_per_μm_eV": 3.44, "onset_above_band_gap_eV": 0.9, "onset_of_direct_absorption_at_10_per_μm_eV": 4.93, "direct_absorption_at_589_nm_per_μm": 0, "efficiency_of_an_ideal_solar_cell_0.5_μm_thick_by_direct_absorption_percent": 2.0}, "structure": {"cell": {"a": 6.784, "b": 7.02, "c": 9.643, "alpha": 112.38, "beta": 91.73, "gamma": 104.1}, "sites": [["Tl", "1a", 0, 0, 0], ["Hg", "2i", 0.4783, 0.2323, 0.7987], ["Pu", "1b", 0, 0, 0.5], ["Br", "2i", 0.086, 0.7238, 0.2126], ["Br", "2i", 0.1519, 0.7977, 0.6675], ["Br", "2i", 0.4181, 0.2727, 0.5498], ["Br", "2i", 0.4885, 0.2759, 0.0698]], "relaxed_in": "r²SCAN+rVV10", "starting_structure": "a calculated one from the Alexandria database"}, "ground_state": {"method": "r²SCAN+rVV10", "program": "dft", "energy_above_hull_meV_per_atom": 72, "magnetic_order": "ferromagnetic", "kind_of_order_is_decided_in_this_method": false}, "notes_on_the_results": {"notes": ["Every transition is moved up by 1.76 eV, which makes the least direct gap 2.84 eV, as in HSE06. The band gap in HSE06 is 2.55 eV, and without phonons nothing is absorbed between the two.", "The transition across r²SCAN+rVV10's least direct gap, at the zone-boundary point k = (0.5, −0.5, 0), is forbidden or nearly so: its Kane energy 2|p|²/m is under 0.01 eV. The first transition at that point whose mean Kane energy is 1 eV or more lies 2.85 eV higher.", "Direct absorption that is under 1 per μm, but can still matter in a thick piece, begins at the least direct gap of 2.84 eV.", "Some polarisation reaches 1 per μm at 3.09 eV, and at 3.70 eV all of them do, a spread of 0.62 eV. The first polarisation lies at 7° from a and the last at 14° from b, 86° apart. In between, the strongest absorption falls back to 0.74 per μm, at 3.20 eV.", "Up to 10 eV, the mean ε₂, smoothed by 0.1 eV, has peaks of 0.30 at 3.8 eV, 2.8 at 6.0 eV and 6.9 at 7.4 eV.", "The mean index rises by 0.0432 from 656 to 486 nm, for an Abbe number of 23.3, which doesn't count, since with phonons the crystal would absorb some of that light across its indirect gap.", "Sunlight (AM1.5G) offers 5.7 mA/cm² above the band gap of 2.55 eV, of which a film 500 nm thick on a mirror, with no reflection at its front, absorbs 1.0 by direct transitions. With only the radiative loss of a perfect absorber with that gap, a film's efficiency would be 2.0%. That is as uncertain as the absorption near the edge.", "The shift exceeds the gap that it corrects, so the strength of the absorption near the edge is uncertain. Where that absorption is strong, the index is uncertain too, even at long wavelengths. In a magnet one shift for all transitions is crude, and those within an ion's own shell, which colour many such crystals, are missing. Local fields would lower the index and the absorption most for light polarised perpendicular to its layers. In our tests on four layered semiconductors, that index less the one within the layers was 0.2 to 0.6 too high, so a large birefringence may be half the real one, and a small one many times too small or of the wrong sign. With Tl and Pu, spin–orbit coupling could lower the edge by anything from almost nothing to about 1.2 eV, and no value from this spectrum is corrected for that. If p, d or f levels of Tl, Hg and Pu form a band edge, spin–orbit coupling mixes them, which can brighten a weak or forbidden transition, though not one that parity forbids, and can shrink the spread between polarisations. r²SCAN+rVV10 misplaces the f levels of Pu, so the transitions from or to them are unreliable.", "The remaining notes are on the crystal's structure and ground state.", "The crystal's relaxation moved far from the starting structure.", "The ground state's moments on plutonium are the spins alone, without the orbital moments that spin–orbit coupling brings. The real moments on plutonium, and their order, may be quite different, or they may vanish.", "The magnetic order is undecided, since the lowest states are too close to rank with confidence."]}, "run_times": {"this_property": ["HSE06 single point with band energies, 2 runs (12 atoms, 18 k-points, bands at 7 k-points, spin-polarised): 8.0 to 26 min each on 16 vCPUs (Intel Xeon).", "PBEsol+U single point, 2 runs (12 atoms, 8 k-points, spin-polarised): 28 s to 3.1 min each on 4 vCPUs (Intel Xeon).", "PBEsol+U search for the lowest filling of the orbitals (12 atoms, 8 k-points, spin-polarised, light settings): 4.5 min on 4 vCPUs (Intel Xeon).", "r²SCAN+rVV10 single point with independent-particle optics (12 atoms, 112 k-points, 82 empty bands, k·p interpolation between the k-points, spin-polarised): 15 min on 32 vCPUs (Intel Xeon).", "r²SCAN+rVV10 single point with independent-particle optics (12 atoms, 112 k-points, 1 k-point for the optics, 33 empty bands, spin-polarised): 11 min on 16 vCPUs (Intel Xeon).", "Together these used 20 vCPU-hours."]}}